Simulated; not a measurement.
{"material": "ZrO2 with Ce on 6.25% of the cation sites, with the dopants in quasi-random arrangement 3, stress-free", "series": ["ZrO2 with 2 Ce on cation sites, in a cell of 32 formula units, stress-free: the dopants' arrangement changes", "ZrO2 with 2 X on cation sites, in a cell of 32 formula units, with the dopants in quasi-random arrangement 3, stress-free: the element X changes", "ZrO2 with n Ce on cation sites, in a cell of 32 formula units, with the dopants in quasi-random arrangement 3, stress-free: the number n changes"], "method": "Plane-wave PAW DFT in our DFT code, with static nuclei, in a neutral periodic cell of 32 formula units, Zr30Ce2O64. Structures were searched with the learned potential PET-MAD, which also proposed the steps, and relaxed on r²SCAN+rVV10's forces at the k-point (¼, ¼, ¼). Values in r²SCAN, PBEsol and LDA are each relaxed again in that functional, on its own lattice, and HSE06's are single points on the r²SCAN+rVV10 structures. Energies, gaps and charges are taken on four k-points that include Γ, after a search for lower electronic states, which also tries spin in the main method, and in the others if the gap is narrow. A gap is between the last filled and the first empty level there, a defect's included. The smooth cutoff is centred at 570 eV, or 510 eV in HSE06. The cell's edges are free and its angles held. The polar phase's long axis is a, its polar and spacer layers alternate along b, and its polar axis is c. Space groups are those of the pure oxides. The starting state was tested for a plateau by relaxing its atoms further, towards 0.001 eV/Å, and then its cell if they moved, and any fall of over 0.5 meV per formula unit was kept. The reversed states and any minimum on a route weren't tested so. The cations are in one fixed quasi-random arrangement. Coordinations are Hoppe's effective ones, with their weighted bond lengths. The dopants' and vacancies' sites aren't searched again in the reversed state, so it can differ in energy. Uniform reversal is a climbing elastic band on which the rows of anions along c are held in step, as is the ions' net shift along a and b. The atoms are otherwise free. A barrier is its top over the starting state. That top wasn't tested for a second unstable direction, so a lower way may lie beside it. The polarisation is half the charge that a reversal moves along c, by Berry phases. Those phases, and the images' and the reversed state's energies, are at (¼, ¼, ¼). The steepest slope is the field along c at which the band's own path would run downhill throughout. Nothing is relaxed in a field, so it only estimates the intrinsic coercive field. Real films switch by nuclei and moving walls, at lower fields. The free path holds no atoms, and its barrier depends on the cell's size. It was searched with PET-MAD, on which its way between the saddles rests. The other methods have only the saddle that is highest in the main one.", "known_errors": ["The checks against measurements give mean differences, for r²SCAN+rVV10 unless another method is named. Our marks were set beforehand. A value's is in brackets, and changes between compositions or stresses have to be within 50% of their size, with 80% going the right way.", "The polarisation by the tetragonal route, against spontaneous ones inferred from Y-doped HfO2 films: 12% off on 3 values (mark 20%). This met our marks.", "That polarisation, against √3 times the remanent one of (111) HfO2 films with Ce, Y or Zr: 2.1 times as large on 5 values (mark 20%); the changes are 46% off; 2 of 2 go the right way. This missed our marks. A remanent value counts only the part of a film that is polar and switches.", "The steepest slope of a uniform reversal's energy against its polarisation, on the route where it's least, against the coercive fields along c of (111) HfO2 films with Ce, Y or Zr: 7.7 times as large on 5 values (mark 50%). This missed our marks. Films switch by nuclei and moving walls.", "Barriers have no measured values. Other dopants weren't checked, nor the effects of vacancies or strain.", "VASP's r²SCAN+rVV10 differs by 4% on 22 barriers (of 74 meV per formula unit on average).", "In undoped crystals, on 24 barriers (of 106 meV per formula unit on average), the differences from the RPA are 5% for r²SCAN+rVV10, 7% for r²SCAN, 5% for PBEsol, 9% for LDA and 12% for HSE06.", "The free path is searched twice, the second time harder, and the lower sound one is kept. ", "Our DFT code warns that the Berry phases' mesh is coarse, but 2×2×4 k-points changed 15 polarisations by 0.3% at most.", "Another quasi-random arrangement of the dopants changed 48 uniform barriers by 11% on average, and 37 meV per formula unit at most."], "starting_state": {"r²SCAN+rVV10": {"a_b_c_A": [5.288, 5.088, 5.11], "volume_per_cation_site_A3": 34.37, "by_element": {"Ce": {"coordination": 6.7, "bond_A": 2.265, "bader_charge_e": 2.41}, "Zr": {"coordination": 6.7, "bond_A": 2.149, "bader_charge_e": 2.69}, "O": {"coordination": 3.4, "bond_A": 2.153, "bader_charge_e": -1.34}}, "mean_anion_shifts_from_fluorite_A": {"tetragonal_along_a": 0.352, "polar_along_c": 0.279, "antipolar_along_c": 0.274}}, "gap_eV": {"r²SCAN+rVV10": 2.38, "HSE06": 3.99}}, "uniform_reversal": {"by the tetragonal structure": {"motion": "The threefold oxygens go back through their fluorite sites, and the same layers end polar.", "barrier_meV_per_formula_unit": {"r²SCAN+rVV10": 31.8, "r²SCAN": 31.2, "PBEsol": 30.3, "HSE06": 31.1}, "polarisation_uC_per_cm2": {"r²SCAN+rVV10": 51.0, "r²SCAN": 48.9, "PBEsol": 51.5, "LDA": 53.2}, "steepest_slope_as_a_field_there_and_back_MV_per_cm": {"r²SCAN+rVV10": [8.9, 8.9], "r²SCAN": [8.6, 8.5], "PBEsol": [8.6, 8.6], "LDA": [8.4, 8.4]}, "reversed_state's_energy_meV_per_formula_unit": {"r²SCAN+rVV10": 0.0, "r²SCAN": 0.0, "PBEsol": 0.0, "LDA": 0.0}, "r²SCAN+rVV10": {"tetragonal_minimum": "yes", "anions'_mean_travel_against_the_cations_A": 0.558, "effective_charge_of_an_anion_over_that_travel_e": -1.96, "images": {"charge_switched_uC_per_cm2": [0.0, 7.1, 13.8, 20.4, 26.4, 37.9, 51.0, 64.0, 75.5, 81.4, 88.2, 94.9, 102.0], "energy_meV_per_formula_unit": [0.0, 5.6, 17.7, 28.4, 31.8, 23.6, 15.9, 23.4, 31.8, 28.6, 17.8, 5.7, 0.0], "largest_force_left_eV_per_A": 0.04}}, "top": {"r²SCAN+rVV10": {"a_b_c_A": [5.26, 5.111, 5.119], "volume_per_cation_site_A3": 34.4, "by_element": {"Ce": {"coordination": 7.2, "bond_A": 2.284, "bader_charge_e": 2.42}, "Zr": {"coordination": 6.3, "bond_A": 2.139, "bader_charge_e": 2.69}, "O": {"coordination": 3.2, "bond_A": 2.147, "bader_charge_e": -1.34}}, "mean_anion_shifts_from_fluorite_A": {"tetragonal_along_a": 0.3, "polar_along_c": -0.126, "antipolar_along_c": -0.094}}, "gap_eV": {"r²SCAN+rVV10": 2.57, "HSE06": 4.12}}}, "with the layers changing roles": {"motion": "The spacer layers turn polar as the polar ones turn into spacers. Halfway is the Pbcn structure, or the tetragonal one where the antipolar shift vanishes.", "barrier_meV_per_formula_unit": {"r²SCAN+rVV10": 32.6, "r²SCAN": 31.9, "PBEsol": 31.1, "HSE06": 31.8}, "polarisation_uC_per_cm2": {"r²SCAN+rVV10": 51.0, "r²SCAN": 48.9, "PBEsol": 51.5, "LDA": 53.2}, "steepest_slope_as_a_field_there_and_back_MV_per_cm": {"r²SCAN+rVV10": [8.9, 8.8], "r²SCAN": [8.4, 8.8], "PBEsol": [8.6, 8.8], "LDA": [8.2, 8.4]}, "reversed_state's_energy_meV_per_formula_unit": {"r²SCAN+rVV10": 0.7, "r²SCAN": 0.6, "PBEsol": 0.6, "LDA": 0.6}, "antipolar_shift_near_halfway_A": {"r²SCAN+rVV10": 0.01, "r²SCAN": 0.0, "PBEsol": 0.0, "LDA": 0.0}, "r²SCAN+rVV10": {"anions'_mean_travel_against_the_cations_A": 0.558, "effective_charge_of_an_anion_over_that_travel_e": -1.96, "images": {"charge_switched_uC_per_cm2": [0.0, 6.0, 11.9, 17.6, 26.0, 31.3, 39.4, 49.9, 62.2, 70.0, 75.5, 83.9, 90.2, 96.0, 101.9], "energy_meV_per_formula_unit": [0.0, 4.2, 13.8, 24.6, 31.9, 30.1, 22.7, 16.9, 22.7, 30.1, 32.6, 26.0, 14.7, 4.8, 0.7], "largest_force_left_eV_per_A": 0.08}}, "top": {"r²SCAN+rVV10": {"a_b_c_A": [5.261, 5.113, 5.119], "volume_per_cation_site_A3": 34.42, "by_element": {"Ce": {"coordination": 7.1, "bond_A": 2.283, "bader_charge_e": 2.42}, "Zr": {"coordination": 6.3, "bond_A": 2.14, "bader_charge_e": 2.69}, "O": {"coordination": 3.2, "bond_A": 2.146, "bader_charge_e": -1.34}}, "mean_anion_shifts_from_fluorite_A": {"tetragonal_along_a": 0.3, "polar_along_c": -0.126, "antipolar_along_c": 0.095}}, "gap_eV": {"r²SCAN+rVV10": 2.58, "HSE06": 4.14}}}, "across the cation planes": {"motion": "The threefold oxygens go on through a plane of cations, by the Pbcm structure. That moves charge the opposite way to the other two routes.", "barrier_meV_per_formula_unit": {"r²SCAN+rVV10": 127.8, "r²SCAN": 140.7, "PBEsol": 133.7, "LDA": 130.8, "HSE06": 161.5}, "polarisation_uC_per_cm2": {"r²SCAN+rVV10": 68.1, "r²SCAN": 69.6, "PBEsol": 68.2, "LDA": 68.3}, "steepest_slope_as_a_field_there_and_back_MV_per_cm": {"r²SCAN+rVV10": [13.0, 13.0], "r²SCAN": [13.9, 13.9], "PBEsol": [13.7, 13.7], "LDA": [13.7, 13.7]}, "reversed_state's_energy_meV_per_formula_unit": {"r²SCAN+rVV10": 0.0, "r²SCAN": 0.0, "PBEsol": -0.1, "LDA": -0.1}, "r²SCAN+rVV10": {"anions'_mean_travel_against_the_cations_A": 0.72, "effective_charge_of_an_anion_over_that_travel_e": -2.03, "images": {"charge_switched_uC_per_cm2": [0.0, 8.5, 19.1, 33.0, 49.4, 68.1, 86.8, 103.6, 117.4, 127.9, 136.2], "energy_meV_per_formula_unit": [0.0, 7.4, 30.9, 69.0, 108.8, 127.7, 108.8, 67.9, 30.0, 7.1, 0.0], "largest_force_left_eV_per_A": 0.04}}, "top": {"r²SCAN+rVV10": {"a_b_c_A": [5.315, 5.037, 5.007], "volume_per_cation_site_A3": 33.51, "by_element": {"Ce": {"coordination": 6.7, "bond_A": 2.276, "bader_charge_e": 2.4}, "Zr": {"coordination": 6.1, "bond_A": 2.127, "bader_charge_e": 2.67}, "O": {"coordination": 3.0, "bond_A": 2.12, "bader_charge_e": -1.33}}, "mean_anion_shifts_from_fluorite_A": {"tetragonal_along_a": 0.372, "polar_along_c": 0.626, "antipolar_along_c": 0.626}}, "gap_eV": {"r²SCAN+rVV10": 2.44, "HSE06": 4.02}}}}, "easiest_uniform_route": {"r²SCAN+rVV10": "by the tetragonal structure or with the layers changing roles (within 2 meV)", "r²SCAN": "by the tetragonal structure or with the layers changing roles (within 2 meV)", "PBEsol": "by the tetragonal structure or with the layers changing roles (within 2 meV)", "HSE06": "by the tetragonal structure or with the layers changing roles (within 2 meV)"}, "lowest_free_path_found": {"search": "PET-MAD relaxed 14 paths, towards 3 reversed states. The one that was kept, by its r²SCAN+rVV10 top, began as the route with the layers changing roles, taken as a moving front. It has 2 high summits in PET-MAD, of which r²SCAN+rVV10 refined 2.", "barrier_meV_per_formula_unit": {"r²SCAN+rVV10": 31.0, "r²SCAN": 30.6, "PBEsol": 29.5, "LDA": 25.4, "HSE06": 30.7}, "r²SCAN+rVV10": {"barrier_eV_per_cell": 0.99, "barrier_over_the_lowest_uniform_one": 0.97, "rows_of_oxygen_at_the_top": {"under a fifth of the way": 8, "on their way": 8, "over four fifths of the way": 0}}, "top": {"r²SCAN+rVV10": {"a_b_c_A": [5.259, 5.111, 5.12], "volume_per_cation_site_A3": 34.4, "by_element": {"Ce": {"coordination": 7.3, "bond_A": 2.29, "bader_charge_e": 2.42}, "Zr": {"coordination": 6.4, "bond_A": 2.14, "bader_charge_e": 2.69}, "O": {"coordination": 3.2, "bond_A": 2.148, "bader_charge_e": -1.34}}, "mean_anion_shifts_from_fluorite_A": {"tetragonal_along_a": 0.298, "polar_along_c": 0.123, "antipolar_along_c": 0.093}}, "gap_eV": {"r²SCAN+rVV10": 2.55, "HSE06": 4.1}}}, "changes": {"from": "ZrO2 with Ce on 6.25% of the cation sites, stress-free", "the barrier to uniform reversal by the tetragonal structure, in meV per formula unit": {"PBEsol": -1.2, "HSE06": -1.1, "methods_agree_on_the_sign": "too close to tell"}, "the barrier to uniform reversal with the layers changing roles, in meV per formula unit": {"r²SCAN+rVV10": 0.5, "r²SCAN": 0.3, "PBEsol": 0.5, "LDA": 0.9, "HSE06": 0.3, "methods_agree_on_the_sign": "too close to tell"}, "the barrier to uniform reversal across the cation planes, in meV per formula unit": {"r²SCAN+rVV10": -1.4, "r²SCAN": -1.4, "PBEsol": -0.9, "LDA": -0.7, "methods_agree_on_the_sign": "too close to tell"}, "the barrier on the lowest free path found, in meV per formula unit": {"r²SCAN+rVV10": -0.3, "r²SCAN": -0.2, "PBEsol": -0.3, "LDA": -0.4, "HSE06": 0.1, "methods_agree_on_the_sign": "too close to tell"}, "the polarisation that reverses by the tetragonal structure, in μC/cm²": {"r²SCAN+rVV10": 0.0, "r²SCAN": 0.0, "PBEsol": 0.0, "LDA": 0.0, "methods_agree_on_the_sign": "too close to tell"}, "the polarisation that reverses across the cation planes, in μC/cm²": {"r²SCAN+rVV10": -0.1, "r²SCAN": -0.1, "PBEsol": 0.0, "LDA": 0.0, "methods_agree_on_the_sign": "too close to tell"}}, "r²SCAN+rVV10_structure_at_the_top_by_the_tetragonal_structure": {"cell_A": [[10.52, 0.0, 0.0], [0.0, 10.222, 0.0], [0.0, 0.0, 10.237]], "fractional_positions": {"Ce": "0.9975 0.9998 0.0211; 0.2481 0.2498 0.5204", "Zr": "0.9931 0.0045 0.5280; 0.0051 0.2480 0.2747; 0.0064 0.2504 0.7742; 0.9936 0.5028 0.0259; 0.9920 0.5049 0.5249; 0.0057 0.7464 0.2790; 0.0088 0.7438 0.7739; 0.2564 0.9973 0.2729; 0.2597 0.0064 0.7776; 0.2460 0.2499 0.0252; 0.2585 0.5066 0.2755; 0.2582 0.5059 0.7786; 0.2445 0.7457 0.0273; 0.2449 0.7484 0.5267; 0.4951 0.0027 0.0259; 0.4950 0.9999 0.5259; 0.5086 0.2423 0.2772; 0.5090 0.2489 0.7774; 0.4942 0.5019 0.0286; 0.4946 0.5046 0.5287; 0.5090 0.7460 0.2770; 0.5075 0.7470 0.7791; 0.7587 0.0032 0.2792; 0.7541 0.0029 0.7744; 0.7423 0.2450 0.0289; 0.7446 0.2477 0.5270; 0.7572 0.5020 0.2775; 0.7570 0.5019 0.7775; 0.7420 0.7444 0.0266; 0.7428 0.7467 0.5273", "O": "0.1514 0.1202 0.1508; 0.1024 0.1166 0.3948; 0.1409 0.1095 0.6501; 0.1121 0.1290 0.8948; 0.0830 0.3550 0.1221; 0.1529 0.3696 0.3708; 0.0885 0.3672 0.6324; 0.1642 0.3683 0.8807; 0.1479 0.6121 0.1464; 0.1035 0.6201 0.4001; 0.1489 0.6173 0.6496; 0.1049 0.6218 0.9004; 0.0996 0.8559 0.1391; 0.1640 0.8621 0.3819; 0.0842 0.8557 0.6260; 0.1590 0.8676 0.8838; 0.3991 0.1355 0.1442; 0.3623 0.1216 0.3915; 0.4010 0.1297 0.6510; 0.3569 0.1341 0.8980; 0.3370 0.3925 0.1302; 0.4094 0.3818 0.3844; 0.3482 0.3951 0.6385; 0.4141 0.3878 0.8839; 0.3971 0.6348 0.1483; 0.3548 0.6288 0.3998; 0.3992 0.6388 0.6466; 0.3553 0.6341 0.8985; 0.3416 0.8893 0.1283; 0.4124 0.8804 0.3836; 0.3355 0.8919 0.6295; 0.4110 0.8885 0.8797; 0.6457 0.1130 0.1485; 0.6070 0.1146 0.3986; 0.6473 0.1182 0.6473; 0.6049 0.1172 0.8979; 0.5865 0.3576 0.1293; 0.6616 0.3594 0.3785; 0.5912 0.3620 0.6301; 0.6639 0.3607 0.8804; 0.6472 0.6139 0.1481; 0.6047 0.6154 0.3980; 0.6473 0.6167 0.6488; 0.6037 0.6163 0.8991; 0.5879 0.8582 0.1293; 0.6626 0.8602 0.3805; 0.5882 0.8613 0.6325; 0.6601 0.8623 0.8822; 0.8890 0.1370 0.1529; 0.8546 0.1318 0.4011; 0.8963 0.1365 0.6481; 0.8530 0.1349 0.8953; 0.8357 0.3906 0.1284; 0.9091 0.3878 0.3815; 0.8393 0.3904 0.6300; 0.9137 0.3906 0.8779; 0.8985 0.6314 0.1499; 0.8535 0.6326 0.3995; 0.8964 0.6349 0.6477; 0.8533 0.6309 0.8996; 0.8382 0.8819 0.1341; 0.9146 0.8902 0.3776; 0.8335 0.8954 0.6215; 0.9043 0.8831 0.8683"}}, "run_times": ["tighter r²SCAN+rVV10 relaxations of the phases in our DFT code, 4 runs (96 atoms): 54 to 80 s each on 8 vCPUs (AMD EPYC, Intel Xeon).", "one route's r²SCAN+rVV10 relaxations and elastic bands in our DFT code, with starts and steps from PET-MAD, 3 runs (96 atoms): 283 to 949 s each on 16 vCPUs (AMD EPYC).", "a search for paths with PET-MAD, and its r²SCAN+rVV10 saddles in our DFT code, 2 runs (96 atoms): 1,280 to 1,761 s each on 16 vCPUs (Intel Xeon).", "r²SCAN+rVV10 single points in our DFT code, with a search for lower electronic states and Bader charges (96 atoms): 2,451 s on 8 vCPUs (Intel Xeon).", "the phases, bands and saddle relaxed again in r²SCAN, in our DFT code, with steps from PET-MAD (96 atoms): 2,407 s on 8 vCPUs (Intel Xeon).", "tighter r²SCAN relaxations of the phases in our DFT code (96 atoms): 287 s on 8 vCPUs (Intel Xeon).", "r²SCAN single points in our DFT code, with a search for lower electronic states (96 atoms): 638 s on 8 vCPUs (AMD EPYC).", "the phases, bands and saddle relaxed again in PBEsol, in our DFT code, with steps from PET-MAD (96 atoms): 2,690 s on 8 vCPUs (Intel Xeon).", "tighter PBEsol relaxations of the phases in our DFT code (96 atoms): 148 s on 8 vCPUs (AMD EPYC).", "PBEsol single points in our DFT code, with a search for lower electronic states (96 atoms): 745 s on 8 vCPUs (Intel Xeon).", "the phases, bands and saddle relaxed again in LDA, in our DFT code, with steps from PET-MAD (96 atoms): 2,187 s on 8 vCPUs (Intel Xeon).", "tighter LDA relaxations of the phases in our DFT code (96 atoms): 235 s on 8 vCPUs (Intel Xeon).", "LDA single points in our DFT code, with a search for lower electronic states (96 atoms): 288 s on 8 vCPUs (AMD EPYC).", "HSE06 single points in our DFT code, with a search for lower electronic states (96 atoms): 6,497 s on 16 vCPUs (Intel Xeon).", "r²SCAN+rVV10 single points in our DFT code, with a search for lower electronic states and Berry phases (96 atoms): 853 s on 16 vCPUs (AMD EPYC).", "r²SCAN single points in our DFT code, with a search for lower electronic states and Berry phases (96 atoms): 2,972 s on 8 vCPUs (Intel Xeon).", "PBEsol single points in our DFT code, with a search for lower electronic states and Berry phases (96 atoms): 2,222 s on 8 vCPUs (Intel Xeon).", "LDA single points in our DFT code, with a search for lower electronic states and Berry phases (96 atoms): 2,817 s on 8 vCPUs (Intel Xeon)."]}